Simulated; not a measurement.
{"formula": "CuPdSe", "space_group": "C2/m", "property": "orbital make-up of the electronic states", "method": {"name": "r²SCAN, with Löwdin's projections of the states", "program": "our DFT code", "known_error": "In our tests on 61 crystals, our DFT code and VASP agreed within 0.05 eV on a centre and 1 point on a share nine times in ten, but another choice of orbitals often changes a share by 10 to 60% of itself, and typically moves a centre by 0.1 eV, or by 0.3 for an early metal's d and 0.7 for a metal's p."}, "notes": ["Our DFT code projects the states on free atoms' orbitals, made orthogonal by Löwdin's method, and our own script averages over energy, so counts and shares are approximate.", "A shell's centre is the mean energy of the middle 80% of its filled states, over all its element's atoms, and its marks are the means around their 10% and 90% points. Its count includes its share of the bonds, so a formally empty shell has one too.", "Energies are from the Fermi level, and states are counted down to −12 eV, or −17 for Se 4p. A shell may have gaps between its marks, so its centre is a mean and needn't be a level. Weight in a distant band can pull a mark far out, and the centre too.", "Densities of states are of both spins, and are converged to about 5%, except beside narrow peaks and in dips. Those at the Fermi level are averaged over about 0.1 eV, so beside a steep edge they take in its tail.", "The rest of the states lies in shells that aren't named, such as most elements' outer s, or in no orbital, as between the atoms. Most metals' empty p shells aren't projected on, so their neighbours' counts and shares take in part of that weight.", "These states are calculated without spin–orbit coupling, which would split Se 4p."], "values": {"filled_shells": {"Cu 3d": {"electrons_per_atom": 9.7, "centre_eV": -2.71, "lower_mark_eV": -4.3, "upper_mark_eV": -1.5}, "Pd 4d": {"electrons_per_atom": 9.3, "centre_eV": -2.71, "lower_mark_eV": -4.9, "upper_mark_eV": -1.0}, "Se 4p": {"electrons_per_atom": 4.4, "centre_eV": -4.23, "lower_mark_eV": -6.4, "upper_mark_eV": -0.8}}, "states_at_the_fermi_level_per_eV_per_atom": 0.5, "mean_states_per_eV_per_atom_in_ranges_from_the_fermi_level": {"−1.5 to 0 eV": 0.85, "−0.3 to 0 eV": 0.55, "0 to 0.3 eV": 0.51, "0 to 1.5 eV": 0.27}, "shares_at_the_fermi_level_percent": {"Se 4p": 41, "Pd 4d": 39, "Cu 3d": 12, "the rest": 9}, "states_at_the_fermi_level_per_eV_per_atom_of_its_element": {"Cu 3d": 0.18, "Pd 4d": 0.59, "Se 4p": 0.61}}, "structure": {"cell": {"a": 7.227, "b": 5.063, "c": 5.671, "beta": 106.81}, "sites": [["Cu", "4e", 0.25, 0.25, 0], ["Pd", "4i", 0.0593, 0, 0.2717], ["Se", "4i", 0.3289, 0, 0.6869]], "relaxed_in": "r²SCAN", "starting_structure": "a calculated one from the Alexandria database"}, "ground_state": {"method": "r²SCAN", "program": "our DFT code", "energy_above_hull_meV_per_atom": 107, "magnetic_order": "none"}, "notes_on_the_results": {"notes": ["Within 1.5 eV of the Fermi level the density of states, per eV and atom and averaged over about 0.1 eV, is highest (1.94) at −1.45 eV. Within 1.5 eV of the Fermi level it is lowest (0.088) at +1.25 eV."]}, "run_times": {"this_property": ["Our DFT code, r²SCAN single point with density of states (6 atoms, 567 k-points, 3,072-point k-mesh for the density of states): 29 s on 16 vCPUs (Intel Xeon)."]}}